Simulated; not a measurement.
{"molecule": "SiH2(OtBu)", "what": "The cross section and rate for the ionisation of (tert-butoxo)dihydridosilicon by electrons, with its polarisability, in the gas", "formula": "C4H11OSi", "ligands": {"OtBu": "tert-butoxo"}, "about": "Each species is calculated as one molecule in vacuum, in its lowest form found. Molecules are chosen to fill series, and some have never been made.", "series": ["The ions of MH2(OtBu), in the gas", "The ions of Si(OtBu)X2, in the gas", "The ions of SiH2X, in the gas", "The ions of SiHₙ(OtBu), in the gas", "The ions of SiH₃₋ₙ(OtBu)ₙ, in the gas"], "method": {"structure": "The lowest form found of the neutral, a doublet, from starts that the learned potential OrbMol-v2 proposed. It was relaxed in ωB97X-D3(BJ), in PySCF.", "cross_section": "The binary-encounter-Bethe (BEB) model of Kim and Rudd (Phys. Rev. A 50, 3954), a formula with no fitted constant, on the binding and kinetic energies of Hartree–Fock orbitals from PySCF 2.15.1. Those are in def2-TZVP. The level with the largest share (96%) of the orbital that ωB97X-D3(BJ)'s ion lacks is moved to ωB97M-V's vertical ionisation energy, as is any that lies above that, and the others keep Hartree–Fock's energies, which are often too deep. The rates depend strongly on those levels, so they're rougher than the peak. It's the total over all the ions that a collision gives, but leaves out excitation followed by autoionisation. Orbitals of like energies are listed together. Atoms beyond Ne have that basis uncontracted, and SBKJC core potentials, after Huo and Kim (Chem. Phys. Lett. 319, 576). Ionisation from those cores is left out.", "on_G₀W₀'s_levels": "The same sum, on ωB97X-D3(BJ)'s orbitals in that basis, with their binding energies from PySCF's G₀W₀ (density-fitted, by analytic continuation), and with no level moved. Each estimates a band of the photoelectron spectrum, without spin–orbit coupling, though beyond about 20 eV a real band often breaks up into satellites. Levels that DFT puts deeper than 40 eV only keep DFT's energies, and are marked so. A level's make-up is Löwdin's, in the free atoms' orbitals. Each spin has levels of its own, which only roughly stand for the ion's multiplets.", "dipole_and_polarisability": "ωB97M-V without its VV10 term, in PySCF, with all electrons in x2c-TZVPPall and diffuse functions. The polarisability is the electronic part alone, from the dipole in small static fields."}, "checks_against_measurements": ["On 13 measured peak cross sections of main-group molecules (etchants, CO2 and halides of Si, Ga, Ge and Sn), BEB on Hartree–Fock's levels is off by a mean of 1.54 Å² (20.6%), and it misses the limits that were set beforehand (20% in values, 50% in their differences, and 85% of those with the right sign). Its mean signed error is -9.8%, and its largest is 3.71 Å². Its differences between related molecules are 38% off, and 10 of the 11 that are clearly not zero have the right sign. On those 13, BEB on G₀W₀'s levels is off by 22.7%, and misses the limits too. On 7 more (alcohols, oxides of nitrogen and C2H2), which are too few to judge, the two are off by 12.5% and 20.6%, or 16.1% and 19.5% with a rough value for SiMe4.", "The rates, and the cross sections away from the peak, aren't checked.", "On 240 measured photoelectron bands up to 20 eV, of 50 small closed-shell molecules with no metal (matched in order), G₀W₀ is off by a mean of 0.24 eV (1.6%) and at most 1.0 eV, which passes the limit of 3% that was set beforehand. On 58 measured first bands of closed shells, many with heavy atoms, G₀W₀ is off by a mean of 0.15 eV (1.3%) and at most 0.5 eV, which passes the limit of 3% that was set beforehand. Radicals' aren't checked.", "On 16 measured polarisabilities (of hydrides, halides, three metallocenes and OsO4), ωB97M-V is off by a mean of 0.31 Å³ (3.6%), which passes the limit of 6% that was set beforehand, as do its trends. It had no case like this one, so this counts as unchecked."], "vertical_ionisation_energy_eV": {"ωB97M-V": 7.6, "PBE0-D3(BJ)": 7.77, "r²SCAN-D4": 7.77, "B2GP-PLYP-D3(BJ)": 7.66, "CCSD(T)": 7.68}, "Hartree–Fock_orbitals_[binding_eV,kinetic_eV,electrons]": [[8.7, 20.5, 1, "moved to the ionisation energy"], [11.9, 40.9, 2], [12.1, 44.8, 1], [12.5, 40.4, 1], [13.1, 24.9, 2], [14.0, 36.1, 3], [14.1, 29.6, 2], [14.3, 34.4, 2], [14.5, 34.3, 1], [15.4, 29.8, 4], [16.3, 21.3, 1], [16.8, 25.1, 1], [17.2, 32.0, 3], [17.4, 30.7, 1], [18.4, 32.2, 1], [18.9, 29.4, 1], [21.5, 38.8, 2], [25.6, 34.8, 4], [29.1, 40.2, 2], [36.7, 67.2, 2], [305.8, 435.9, 8], [559.1, 794.4, 2]], "BEB_cross_section_Å²": {"8 eV": 0.0649, "10 eV": 0.403, "12 eV": 0.703, "15 eV": 1.79, "20 eV": 5.07, "30 eV": 10.2, "50 eV": 14.5, "70 eV": 15.4, "100 eV": 15.1, "200 eV": 12.0, "500 eV": 7.02, "1000 eV": 4.25}, "its_peak": {"eV": 75, "Å²": 15.5}, "BEB_rate_coefficient_for_Maxwellian_electrons_m³_per_s": {"kT = 2 eV": {"value": 4.9e-16, "with_the_methods'_highest_and_lowest_ionisation_energies": [4.5e-16, 4.9e-16]}, "kT = 3 eV": {"value": 3.2e-15, "with_the_methods'_highest_and_lowest_ionisation_energies": [3e-15, 3.2e-15]}, "kT = 5 eV": {"value": 1.9e-14, "with_the_methods'_highest_and_lowest_ionisation_energies": [1.9e-14, 1.9e-14]}, "kT = 10 eV": {"value": 1e-13, "with_the_methods'_highest_and_lowest_ionisation_energies": [1e-13, 1e-13]}}, "on_G₀W₀'s_levels": {"G₀W₀_levels_[binding_eV,kinetic_eV,electrons,make-up]": [[8.0, 22.5, 1, "58% Si 3p"], [10.9, 46.8, 2, "43% O 2p, 28% C 2p"], [11.1, 47.3, 1, "44% O 2p, 32% C 2p"], [11.5, 44.0, 1, "42% C 2p, 32% O 2p"], [12.4, 24.7, 2, "42% H 1s, 28% C 2p"], [13.0, 36.4, 3, "46% C 2p, 30% H 1s"], [13.1, 35.7, 1, "37% C 2p, 32% H 1s"], [13.4, 29.2, 2, "57% C 2p, 41% H 1s"], [13.6, 35.4, 2, "40% C 2p, 31% H 1s"], [14.4, 29.4, 4, "52% C 2p, 32% H 1s"], [15.4, 22.9, 1, "40% C 2p, 35% H 1s"], [15.6, 25.8, 1, "47% C 2p, 29% H 1s"], [15.7, 30.8, 2, "60% C 2p, 20% H 1s"], [16.1, 29.7, 2, "47% C 2p, 24% H 1s"], [17.1, 30.6, 2, "35% C 2p, 26% H 1s"], [19.5, 38.9, 2, "33% O 2p, 20% H 1s"], [22.7, 35.6, 4, "47% C 2s, 32% H 1s"], [25.3, 41.8, 2, "53% C 2s"], [31.0, 66.8, 2, "62% O 2s"], [279.9, 435.5, 8, "99% C 1s", "DFT's"], [522.9, 793.8, 2, "100% O 1s", "DFT's"]], "BEB_cross_section_Å²": {"10 eV": 0.28, "12 eV": 0.69, "15 eV": 2.25, "20 eV": 6.15, "30 eV": 11.8, "50 eV": 16.3, "70 eV": 17.2, "100 eV": 16.7, "200 eV": 13.2, "500 eV": 7.67, "1000 eV": 4.63}, "its_peak": {"eV": 72, "Å²": 17.3}, "BEB_rate_coefficient_for_Maxwellian_electrons_m³_per_s": {"kT = 2 eV": 4.7e-16, "kT = 3 eV": 3.5e-15, "kT = 5 eV": 2.2e-14, "kT = 10 eV": 1.2e-13}, "agreement": "Its first level, at 8.02 eV, is 5% above ωB97M-V's vertical ionisation energy. Its peak is 12% above that on Hartree–Fock's levels, and its rate at kT = 3 eV is 10% above theirs."}, "in_ωB97M-V": {"dipole_moment_D": 1.68, "mean_polarisability_Å³": 12.8}, "atoms_in_ωB97X-D3(BJ)_Å": "Si 0.000 0.000 0.000; H 0.353 1.445 -0.083; H 0.638 -0.747 -1.133; C -2.473 -1.436 -1.872; C -2.475 -1.199 -0.361; C -3.872 -0.824 0.130; C -1.950 -2.426 0.388; O -1.640 -0.058 -0.080; H -1.461 -1.683 -2.228; H -3.144 -2.269 -2.135; H -2.815 -0.531 -2.397; H -4.586 -1.638 -0.069; H -4.221 0.085 -0.383; H -3.854 -0.626 1.212; H -1.903 -2.225 1.469; H -2.611 -3.291 0.222; H -0.941 -2.702 0.039", "run_times": ["ωB97X-D3(BJ) relaxations of a neutral species, with its vibrations, and its single points in four functionals and with spin–orbit coupling, and its ions at that structure, its Hartree–Fock orbitals and its dipole in small fields, in PySCF (17 atoms): 703 s on 8 vCPUs (AMD EPYC).", "ωB97X-D3(BJ) single points of a neutral and its cation, with the neutral's Hartree–Fock orbitals and G0W0 levels, in PySCF (17 atoms): 163 s on 4 vCPUs (AMD EPYC)."]}